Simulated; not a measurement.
{"formula": "KPbScBr6", "space_group": "P-31c", "property": "electric field gradients and quadrupole couplings", "method": {"name": "r²SCAN+rVV10", "program": "dft", "known_error": "In our tests on 74 crystals, 83 quadrupole couplings of various elements lay typically 10% from the measured ones, and within 25% four times in five, though small ones can be far off."}, "notes": ["The gradients are for atoms at rest. Vzz is the tensor's principal value of largest size. A coupling is the size of eQVzz/h, for the isotope's tabulated quadrupole moment Q (Stone, IAEA, INDC(NDS)-0833, 2021).", "Spin–orbit coupling is left out, which can move the gradients at and beside Pb. In our tests it moved some heavy elements' by next to nothing, and Bi's in Bi₂Se₃ by over half.", "We haven't compared a gradient at Pb with measurement, so the known error doesn't cover it.", "The remaining notes are on the crystal's structure and ground state.", "The gap of a halide in r²SCAN+rVV10 is typically 25 to 35% too narrow, by our tests.", "With spin–orbit coupling a gap in r²SCAN+rVV10 is usually too narrow, so it needn't be nearer the real one than the gap without."], "structure": {"cell": {"a": 7.404, "c": 13.211}, "sites": [["K", "2b", 0, 0, 0], ["Pb", "2c", "1/3", "2/3", 0.25], ["Sc", "2d", "2/3", "1/3", 0.25], ["Br", "12i", 0.0366, 0.3835, 0.6317]], "relaxed_in": "r²SCAN+rVV10", "starting_structure": "a calculated one from the Alexandria database"}, "values": {"sites": {"K": {"Vzz_1e21_V_per_m2": 0.11, "asymmetry": 0.0, "isotope": "39K", "quadrupole_coupling_size_MHz": 0.161, "highest_NQR_line_MHz": 0.08}, "Pb": {"Vzz_1e21_V_per_m2": 4.85, "asymmetry": 0.0}, "Sc": {"Vzz_1e21_V_per_m2": -0.181, "asymmetry": 0.0, "isotope": "45Sc", "quadrupole_coupling_size_MHz": 0.961, "highest_NQR_line_MHz": 0.206}, "Br": {"Vzz_1e21_V_per_m2": -12.9, "asymmetry": 0.39, "Vzz_axis": "at 87° to its shortest bond (to Sc)", "isotope": "79Br", "quadrupole_coupling_size_MHz": 96.0, "highest_NQR_line_MHz": 49.2}}}, "ground_state": {"method": "r²SCAN+rVV10", "program": "dft", "energy_above_hull_meV_per_atom": 29, "magnetic_order": "none"}, "notes_on_the_results": {"notes": ["By Löwdin's projections, Br's p orbital along the axis of Vzz holds 1.91 electrons, and the two across it 1.78 each on average. These counts move charge from anions to cations, so they compare only between sites with like neighbours, and to about 0.03 electron. In our tests an imbalance of under 0.2 electron followed the gradient poorly."]}, "run_times": {"this_property": ["r²SCAN+rVV10 single point with electric field gradients (18 atoms, 75 k-points): 8 s on 16 vCPUs (Intel Xeon).", "r²SCAN+rVV10 single point (18 atoms, 75 k-points): 11 s on 16 vCPUs (Intel Xeon).", "Together these used 5.1 vCPU-minutes."]}}